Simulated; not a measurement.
{"formula": "Na2YTiS4", "space_group": "P2/m", "property": "refractive index and optical absorption", "method": {"name": "r²SCAN by independent particles, moved to HSE06's gap, without excitons, local fields, phonons or spin–orbit coupling", "program": "dft", "known_error": "We have no test on magnets, and in our tests on 54 other crystals with direct gaps over 1.2 eV, it missed the refractive index measured below the gap by 3% on average."}, "notes": ["HSE06 can hold up moments and open a false gap in a compound that is really a metal, as many with one d electron or a mixed valence are.", "The onsets share the error of HSE06's gap. In our tests on 44 magnetic insulators of 3d metals, HSE06 missed the measured gap, mostly an edge of absorption, by 0.7 eV on average, and was usually too wide.", "Coordinates of k are in the reciprocal axes of the conventional cell.", "The remaining notes are on the crystal's structure and ground state.", "r²SCAN can choose the wrong magnetic order, or give one to a crystal that really has none."], "caution": "Some of these results are doubtful; see the notes after them.", "values": {"refractive_index_at_long_wavelengths": 2.35, "electronic_permittivity": 5.5, "refractive_index_at_589_nm": 2.89, "refractive_index_at_589_nm_by_polarisation": {"at 36° from c": 2.24, "at 17° from a": 3.11, "along b": 3.3}, "birefringence_at_long_wavelengths": 0.3, "birefringence_at_589_nm": 1.055, "abbe_number": null, "onset_of_direct_absorption_at_1_per_μm_eV": 2.01, "onset_above_band_gap_eV": 0.35, "onset_of_direct_absorption_at_10_per_μm_eV": 2.06, "direct_absorption_at_589_nm_per_μm": 14, "efficiency_of_an_ideal_solar_cell_0.5_μm_thick_by_direct_absorption_percent": 14.9}, "structure": {"cell": {"a": 6.572, "b": 3.823, "c": 6.959, "beta": 108.43}, "sites": [["Na", "1a", 0, 0, 0], ["Na", "1e", 0.5, 0.5, 0], ["Y", "1f", 0, 0.5, 0.5], ["Ti", "1g", 0.5, 0, 0.5], ["S", "2m", 0.2602, 0, 0.7255], ["S", "2n", 0.2793, 0.5, 0.2855]], "relaxed_in": "r²SCAN", "starting_structure": "a calculated one from the Alexandria database"}, "ground_state": {"method": "r²SCAN", "program": "dft", "energy_above_hull_meV_per_atom": 46, "magnetic_order": "ferromagnetic", "kind_of_order_is_decided_in_this_method": false}, "notes_on_the_results": {"notes": ["Every transition is moved up by 1.65 eV, which makes the least direct gap 2.01 eV, as in HSE06. The band gap in HSE06 is 1.66 eV, and without phonons nothing is absorbed between the two.", "The transition across r²SCAN's least direct gap, at a point near k = (0.5, 0.32, −0.5), is weak: its Kane energy 2|p|²/m is 0.10 eV, as a mean over polarisations. The first transition at that point whose mean Kane energy is 1 eV or more lies 2.58 eV higher. But absorption is strong just above that gap, so the transition across the least direct gap doesn't describe the edge.", "The polarisations' onsets lie close together: their spread, from where one reaches 1 per μm to where all do, is 0.07 eV.", "Up to 9 eV, the mean ε₂, smoothed by 0.1 eV, has peaks of 3.8 at 2.3 eV and 6.4 at 6.9 eV.", "Light of 589 nm lies above the direct gap, so the index there is the real part of a complex one, which we haven't tested and which can change fast with the wavelength. The mean index doesn't rise from 656 nm to 486, where it is 2.71 and 1.93, so it has no Abbe number.", "Sunlight (AM1.5G) offers 23.8 mA/cm² above the band gap of 1.66 eV, of which a film 500 nm thick on a mirror, with no reflection at its front, absorbs 12.1 by direct transitions. With only the radiative loss of a perfect absorber with that gap, a film's efficiency would be 14.9%. With so indirect a gap a real film also absorbs with a phonon's help, as silicon does, and could be far more efficient. That is as uncertain as the absorption near the edge.", "The shift exceeds the gap that it corrects, so the strength of the absorption near the edge is uncertain. Where that absorption is strong, the index is uncertain too, even at long wavelengths. In a magnet one shift for all transitions is crude, and those within an ion's own shell, which colour many such crystals, are missing.", "The remaining notes are on the crystal's structure and ground state.", "The magnetic order is undecided, since the lowest states are too close to rank with confidence.", "The gap depends on the order: in r²SCAN and on the same k-points, another state, with opposed spins and no net moment, has a gap that is 0.11 eV wider.", "Calculated moments can open a gap as narrow as this crystal's in one that is really a metal, as r²SCAN's do in TaSe₂, though a real gap may also be wider."]}, "run_times": {"this_property": ["HSE06 single point with band energies (8 atoms, 48 k-points, bands at 8 k-points, spin-polarised): 65 s on 16 vCPUs (Intel Xeon).", "r²SCAN single point with independent-particle optics (8 atoms, 560 k-points, 280-point k-mesh for the optics, 76 bands, k·p interpolation between the k-points, spin-polarised): 37 s on 16 vCPUs (Intel Xeon).", "r²SCAN single point with independent-particle optics (8 atoms, 560 k-points, 1 k-point for the optics, 21 empty bands, spin-polarised): 82 s on 16 vCPUs (Intel Xeon).", "Together these used 49 vCPU-minutes."]}}